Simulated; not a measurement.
{"formula": "SrAu5Zn2", "space_group": "Immm", "property": "Bader charges", "method": {"name": "r²SCAN, with Bader's analysis of the density", "program": "our DFT code", "known_error": "In our tests on over 100 crystals, our DFT code's and VASP's mean charges of an element differed by 0.01 e in the median, and by about 0.3 e at most, in perchlorates, where our DFT code's match a calculation with all the electrons."}, "notes": ["Sites are numbered by element in the order of the structure's list, and are given only where an element's atoms differ by 0.05 e or more.", "A Bader charge is not an oxidation state: in a salt it's usually smaller, and in an alloy it also counts how the atoms share the space.", "Our own script averages the atoms' charges, and gives any maximum of the density on a bond between two like atoms of a non-metal or metalloid to those atoms.", "Electrons between the atoms, as in an electride, count as an atom's unless the density has a maximum there.", "The values leave out spin–orbit coupling."], "structure": {"cell": {"a": 4.189, "b": 7.26, "c": 10.549}, "sites": [["Sr", "2a", 0, 0, 0], ["Au", "2d", 0.5, 0, 0.5], ["Au", "8l", 0, 0.199, 0.3599], ["Zn", "4j", 0.5, 0, 0.2562]], "relaxed_in": "r²SCAN", "starting_structure": "a calculated one from the Alexandria database"}, "values": {"mean_charges_e": {"Sr": 1.49, "Au": -0.49, "Zn": 0.47}, "charges_of_unlike_sites_e": {"Au1": -0.33, "Au2": -0.53}, "mean_basin_volumes_Å3": {"Sr": 19.0, "Au": 22.9, "Zn": 13.3}}, "ground_state": {"method": "r²SCAN", "program": "our DFT code", "energy_above_hull_meV_per_atom": 74, "magnetic_order": "none"}, "run_times": {"this_property": ["Our DFT code, r²SCAN single point with Bader charges (8 atoms, 540 k-points): 37 s on 4 vCPUs (Intel Xeon)."]}}